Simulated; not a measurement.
{"formula": "Ra2BiScO6", "space_group": "Fm-3m", "property": "electric field gradients and quadrupole couplings", "method": {"name": "r²SCAN", "program": "dft", "known_error": "In our tests on 74 crystals, 83 quadrupole couplings of various elements lay typically 10% from the measured ones, and within 25% four times in five, though small ones can be far off."}, "notes": ["The gradients are for atoms at rest. Vzz is the tensor's principal value of largest size. A coupling is the size of eQVzz/h, for the isotope's tabulated quadrupole moment Q (Stone, IAEA, INDC(NDS)-0833, 2021).", "Spin–orbit coupling is left out, which can move the gradients at and beside Bi. In our tests it moved some heavy elements' by next to nothing, and Bi's in Bi₂Se₃ by over half.", "The remaining notes are on the crystal's structure and ground state.", "Nearly all the compounds of Ra from which the hull is built are copies of like elements' compounds, so a missing competing phase is likelier than usual.", "The gap in r²SCAN is typically 20 to 30% too narrow, by our tests."], "values": {"sites": {"Ra": {"Vzz_1e21_V_per_m2": 0.0}, "Bi": {"Vzz_1e21_V_per_m2": 0.0}, "Sc": {"Vzz_1e21_V_per_m2": 0.0}, "O": {"Vzz_1e21_V_per_m2": 9.86, "asymmetry": 0.0, "Vzz_axis": "along ⟨100⟩ (along its bonds to Bi and Sc)", "isotope": "17O", "quadrupole_coupling_size_MHz": 6.1, "highest_NQR_line_MHz": 1.83}}}, "structure": {"cell": {"a": 8.48}, "sites": [["Ra", "8c", 0.25, 0.25, 0.25], ["Bi", "4a", 0, 0, 0], ["Sc", "4b", 0.5, 0.5, 0.5], ["O", "24e", 0.2496, 0, 0]], "relaxed_in": "r²SCAN", "starting_structure": "a guess, made by putting other elements into another crystal's structure, with its cell estimated from like compounds, by learned potentials and a fit to DFT's volumes"}, "ground_state": {"method": "r²SCAN", "program": "dft", "energy_above_hull_meV_per_atom": 0, "magnetic_order": "none"}, "notes_on_the_results": {"notes": ["Among the atoms of O, Vzz lies along 3 different directions.", "By Löwdin's projections, O's p orbital along the axis of Vzz holds 1.50 electrons, and the two across it 1.76 each on average. These counts move charge from anions to cations, so they compare only between sites with like neighbours, and to about 0.03 electron. In our tests such counts followed large changes of a gradient, but not always those of about 10%."]}, "run_times": {"this_property": ["r²SCAN single point with electric field gradients (10 atoms, 7×7×7 k-mesh): 9 s on 4 vCPUs (Intel Xeon).", "r²SCAN single point (10 atoms, 7×7×7 k-mesh): 15 s on 4 vCPUs (Intel Xeon).", "Together these used 96 vCPU-seconds."]}}